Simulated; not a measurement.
{"material": "amorphous Al₅₇Hf₂₄Nb₁₉ oxide", "family": "amorphous high-κ oxides", "design": {"base": "Al", "second": "Hf", "second_percent": 24, "third": "Nb", "third_percent": 19, "fourth": null, "fourth_percent": 0, "nitrogen": 0}, "nominal_atomic_percent": {"Al": 20.28, "Hf": 8.54, "Nb": 6.76, "O": 64.41}, "method": "One cell of this glass, which learned potentials quenched from the melt and DFT then relaxed. One cell's values scatter about the glass's. Springs kept the hot anions from pairing. So fast a quench leaves more disorder than a real glass has, and the composition may really crystallise or unmix. VASP then calculated the cells in r²SCAN+rVV10 at one k-point, without spin. A cell counts as relaxed if no force is over 0.15 eV/Å. A learned potential proposes how the ions follow a strain or a field, and directions in which it slides are pinned. That can leave one cell's modulus a fifth too high. The moduli are Voigt's averages, an upper bound. Neighbours are counted within 1.32 times the cation's usual distance to its three nearest anions, and their means are over the cations. The mean bond length averages each kind of bond's median. The formation energy is from the elements' crystals and molecules, whose runs had their own cutoff and k-meshes, with no correction. The electrons' responses are plain r²SCAN's. The spectrum is of independent electrons on a finer mesh, with the empty bands raised by HSE06's shift. Tauc's line is fitted where α is 30,000 to 200,000 per cm, and no gap is given where it ends well below the cells' lowest transitions. The index is at 633 nm, from ε∞ in a finite field, with that spectrum's dispersion.", "check_against_measurements": {"summary": "Against measurements on dense films and bulk glasses of oxides and oxynitrides, this method's mean error, and its root-mean-square error in a change, were: density 1% low and 5% (45 cases); Young's modulus 18% low and 21% (29 cases); index 1% high and 3% (34 cases); dielectric constant κ 3% low and 37% (76 cases); Tauc gap 13% low and 23% (31 cases, and 1 with no value). Over amorphous materials of all sorts, they were 1% high and 2% for 50 bond lengths, and 1% high and 13% for 53 coordination numbers. No formation energy or thermal conductivity was compared.", "properties": {"density": {"bar": "met", "least_change_taken_as_resolved": "12%"}, "Young's modulus": {"bar": "missed, with an error in a change of 21% (23% among films), against a bar of 11% and 64% for predicting no change", "least_change_taken_as_resolved": "26%"}, "refractive index": {"bar": "missed, with an error in a change of 4.1% among films, against a bar of 3.5% and 19% for predicting no change", "least_change_taken_as_resolved": "7%"}, "dielectric constant κ": {"bar": "missed, with an error in a change of 37% (45% among films), against a bar of 15% and 90% for predicting no change", "least_change_taken_as_resolved": "57%"}, "Tauc gap": {"bar": "missed, with an error in a change of 23%, against a bar of 9% and 39% for predicting no change", "least_change_taken_as_resolved": "26%"}, "mean bond length": {"bar": "missed, with an error in a change of 2.7% among films, against a bar of 2% and 22% for predicting no change", "least_change_taken_as_resolved": "4%"}, "mean coordination number": {"bar": "missed, with an error in a change of 13% (15% among films), against a bar of 10% and 69% for predicting no change", "least_change_taken_as_resolved": "17%"}}}, "atoms_in_the_cell": {"Al": 21, "Hf": 9, "Nb": 7, "O": 67}, "density_g_per_cm3": 5.056, "youngs_modulus_gpa": 109.295, "mean_coordination": 5.162, "mean_bond_length_angstrom": 1.933, "formation_energy_ev_per_atom": -3.247, "bulk_modulus_gpa": 90.451, "shear_modulus_gpa": 42.081, "failures": [], "structure_from_the_learned_potential": {"cubic_cell_side_angstrom": 10.899, "positions_angstrom": {"Al": [[9.168, 10.325, 3.926], [7.289, 6.254, 10.777], [9.12, 1.006, 9.025], [4.167, 7.492, 5.798], [10.798, 2.666, 0.659], [7.144, 0.255, 6.843], [7.916, 0.348, 1.195], [2.765, 1.176, 0.721], [1.828, 5.734, 4.198], [4.195, 4.38, 4.51], [4.389, 7.612, 8.935], [1.149, 0.734, 5.109], [10.851, 0.269, 2.036], [3.988, 5.514, 10.658], [3.783, 1.32, 3.199], [4.988, 10.359, 5.217], [2.937, 9.729, 6.699], [7.149, 5.152, 4.467], [2.532, 4.026, 1.967], [5.15, 6.076, 2.108], [7.848, 3.086, 6.701]], "Hf": [[9.699, 2.543, 3.871], [7.985, 8.042, 1.967], [4.702, 9.3, 1.428], [6.577, 9.632, 9.903], [9.402, 4.214, 9.355], [10.561, 9.849, 7.126], [1.206, 1.272, 8.686], [7.699, 8.158, 5.359], [6.796, 6.31, 7.616]], "Nb": [[3.474, 4.27, 8.007], [0.39, 3.701, 6.355], [10.147, 5.455, 1.704], [1.28, 8.039, 1.65], [4.353, 0.743, 8.647], [1.162, 6.873, 9.14], [6.599, 1.886, 3.762]], "O": [[0.4, 1.066, 6.783], [8.349, 7.337, 7.029], [3.542, 8.141, 7.427], [2.049, 5.626, 7.962], [3.565, 0.03, 1.8], [0.742, 5.252, 5.473], [5.661, 5.793, 0.343], [4.135, 4.277, 6.252], [6.82, 1.805, 6.054], [1.035, 8.121, 10.737], [0.992, 1.156, 0.878], [8.137, 0.329, 10.342], [9.912, 4.541, 3.222], [7.648, 3.512, 3.901], [8.158, 5.952, 1.392], [10.52, 2.363, 9.751], [3.259, 2.449, 1.822], [4.833, 5.809, 8.446], [7.853, 9.183, 3.59], [9.468, 9.402, 5.461], [8.318, 0.973, 4.174], [5.543, 5.236, 3.631], [6.226, 0.025, 8.311], [5.84, 7.694, 2.254], [10.78, 5.803, 9.978], [7.746, 5.414, 9.303], [3.139, 8.09, 1.877], [6.136, 8.04, 8.563], [9.409, 3.069, 5.855], [1.074, 6.311, 2.7], [0.373, 8.132, 8.016], [1.804, 3.052, 7.595], [2.624, 4.24, 3.698], [2.829, 1.485, 9.92], [10.719, 0.436, 3.879], [4.791, 8.605, 10.487], [6.937, 1.609, 1.975], [3.375, 4.104, 9.911], [5.011, 0.136, 10.348], [5.897, 7.108, 5.907], [8.345, 2.653, 8.393], [1.331, 9.903, 5.938], [3.598, 5.359, 1.505], [2.551, 10.653, 8.262], [0.91, 4.03, 1.273], [4.543, 2.501, 8.22], [3.85, 9.066, 5.109], [7.944, 6.65, 4.026], [2.7, 0.881, 4.426], [9.799, 1.86, 1.901], [3.315, 6.357, 4.824], [4.272, 0.106, 6.684], [10.656, 10.83, 9.016], [0.914, 9.689, 2.247], [9.253, 10.297, 1.962], [7.172, 4.697, 6.273], [3.058, 6.87, 9.947], [10.033, 7.453, 1.805], [6.586, 9.865, 5.796], [8.733, 0.041, 7.527], [4.866, 2.747, 3.933], [9.496, 4.026, 0.477], [10.273, 4.577, 7.662], [6.722, 9.882, 1.18], [0.643, 2.627, 4.711], [7.667, 7.982, 10.775], [5.306, 0.308, 3.732]]}}, "structure_relaxed_by_dft": {"cubic_cell_side_angstrom": 10.856, "positions_angstrom": {"Al": [[9.126, 10.305, 3.903], [7.284, 6.217, 10.749], [9.073, 0.984, 8.973], [4.164, 7.444, 5.75], [10.75, 2.654, 0.646], [7.087, 0.265, 6.814], [7.886, 0.354, 1.183], [2.76, 1.17, 0.722], [1.815, 5.733, 4.138], [4.164, 4.413, 4.502], [4.367, 7.57, 8.89], [1.146, 0.726, 5.122], [10.82, 0.285, 2.041], [4.039, 5.496, 10.562], [3.77, 1.341, 3.198], [4.929, 10.335, 5.178], [2.897, 9.639, 6.665], [7.118, 5.169, 4.453], [2.536, 4.035, 1.923], [5.122, 6.08, 2.094], [7.823, 3.097, 6.669]], "Hf": [[9.697, 2.55, 3.891], [7.967, 8.035, 1.959], [4.687, 9.288, 1.38], [6.568, 9.562, 9.846], [9.339, 4.178, 9.337], [10.5, 9.76, 7.101], [1.174, 1.212, 8.662], [7.67, 8.154, 5.328], [6.784, 6.302, 7.598]], "Nb": [[3.443, 4.172, 7.995], [0.399, 3.817, 6.361], [10.13, 5.442, 1.661], [1.266, 8.044, 1.621], [4.306, 0.687, 8.626], [1.134, 6.802, 9.127], [6.586, 1.921, 3.745]], "O": [[0.371, 0.963, 6.786], [8.326, 7.358, 7.027], [3.518, 8.053, 7.37], [1.98, 5.501, 7.933], [3.534, 0.035, 1.82], [0.699, 5.337, 5.41], [5.678, 5.753, 0.371], [4.14, 4.293, 6.254], [6.79, 1.82, 6.022], [1.013, 8.123, 10.663], [0.989, 1.15, 0.856], [8.09, 0.334, 10.293], [9.931, 4.515, 3.185], [7.64, 3.538, 3.889], [8.16, 5.926, 1.393], [10.47, 2.339, 9.698], [3.26, 2.454, 1.804], [4.831, 5.767, 8.524], [7.786, 9.194, 3.568], [9.432, 9.367, 5.41], [8.287, 0.994, 4.163], [5.524, 5.242, 3.613], [6.19, 0.056, 8.3], [5.817, 7.692, 2.237], [10.713, 5.765, 10.048], [7.712, 5.39, 9.264], [3.127, 8.079, 1.829], [6.102, 8.043, 8.468], [9.399, 3.123, 5.858], [1.098, 6.294, 2.628], [0.394, 8.038, 7.97], [1.785, 2.983, 7.557], [2.594, 4.222, 3.664], [2.816, 1.451, 9.872], [10.679, 0.476, 3.883], [4.823, 8.458, 10.443], [6.921, 1.62, 1.958], [3.385, 4.056, 9.892], [4.932, 0.007, 10.345], [5.885, 7.062, 5.865], [8.304, 2.635, 8.35], [1.309, 9.812, 5.894], [3.588, 5.365, 1.463], [2.515, 10.538, 8.249], [0.923, 4.009, 1.216], [4.536, 2.445, 8.178], [3.828, 9.013, 5.07], [7.939, 6.646, 4.002], [2.71, 0.883, 4.45], [9.783, 1.869, 1.92], [3.325, 6.299, 4.775], [4.225, 0.075, 6.677], [10.579, 10.735, 9.001], [0.924, 9.676, 2.285], [9.225, 10.271, 1.955], [7.154, 4.704, 6.249], [3.003, 6.822, 9.886], [10.005, 7.453, 1.797], [6.525, 9.84, 5.773], [8.672, 0.018, 7.487], [4.841, 2.771, 3.93], [9.427, 3.971, 0.487], [10.21, 4.658, 7.667], [6.718, 9.833, 1.16], [0.671, 2.634, 4.792], [7.674, 7.939, 10.709], [5.295, 0.34, 3.714]]}}, "run_times": ["melt and quench on the learned potential PET-MAD-S 1.6 (with VASP's single points, to correct its pressure), 6 runs (101 to 104 atoms): 6,190 to 6,528 s each on 4 vCPUs (AMD EPYC).", "r²SCAN+rVV10 relaxation in VASP, 6 runs (101 to 104 atoms): 344 to 742 s each on 16 vCPUs (AMD EPYC, Intel Xeon).", "r²SCAN response to a field in VASP, 4 runs (101 to 104 atoms): 861 to 2,379 s each on 16 vCPUs (AMD EPYC, Intel Xeon).", "r²SCAN+rVV10 force constants in VASP, 4 runs (101 to 104 atoms): 533 to 749 s each on 16 vCPUs (AMD EPYC, Intel Xeon).", "r²SCAN+rVV10 elastic constants in VASP, 6 runs (101 to 104 atoms): 608 to 1,317 s each on 16 vCPUs (AMD EPYC, Intel Xeon).", "HSE06 levels in VASP, 4 runs (101 to 104 atoms): 174 to 226 s each on 16 vCPUs (AMD EPYC, Intel Xeon).", "r²SCAN optical spectrum in VASP, 4 runs (101 to 104 atoms): 554 to 712 s each on 16 vCPUs (AMD EPYC, Intel Xeon)."]}